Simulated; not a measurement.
{"formula": "PdPuCl6", "space_group": "C2/m", "property": "band gap", "method": {"name": "HSE06, without phonons or spin–orbit coupling", "program": "dft", "known_error": "We have no test on such magnets, and in our tests on four magnetic dioxides of actinides HSE06 missed the measured gap by 0.3 eV on average."}, "notes": ["Whether the gap is direct is judged in the zone of the magnetic cell, which is twice as large as the crystal's primitive cell and folds its bands.", "Spin–orbit coupling, which is left out, splits a partly filled f shell, and may change this gap markedly.", "The remaining notes are on the crystal's structure and ground state.", "A partly filled 5f shell has several states in r²SCAN, and a calculation can end in one that is up to 0.1 eV per atom above the lowest, with another gap and another ranking of the magnetic orders.", "r²SCAN puts the filled 5f levels of plutonium too high and the empty ones too low, so the real gap may be much wider than r²SCAN's, as it was by 1.5 to 2 eV in our tests of three dioxides.", "r²SCAN+rVV10 can choose the wrong magnetic order, or give one to a crystal that really has none."], "caution": "The crystal's structure or ground state is in some doubt; see the notes after the results.", "values": {"band_gap_eV": 1.98, "gap_type": "indirect, but nearly direct", "least_direct_gap_eV": 1.99, "band_gap_with_spin_orbit_eV": null}, "structure": {"cell": {"a": 6.635, "b": 10.45, "c": 6.66, "beta": 112.59}, "sites": [["Pd", "2a", 0, 0, 0], ["Pu", "2d", 0, 0.5, 0.5], ["Cl", "4i", 0.277, 0, 0.7313], ["Cl", "8j", 0.2117, 0.161, 0.2246]], "relaxed_in": "r²SCAN+rVV10", "starting_structure": "a calculated one from the Alexandria database"}, "ground_state": {"method": "r²SCAN+rVV10", "program": "dft", "energy_above_hull_meV_per_atom": 55, "band_gap_eV": 0.85, "band_gap_with_spin_orbit_eV": 0.86, "magnetic_order": "antiferromagnetic", "kind_of_order_is_decided_in_this_method": false}, "notes_on_the_results": {"notes": ["HSE06 with spin–orbit coupling isn't set up here for magnets. The change that the coupling makes in r²SCAN+rVV10 would leave a gap of 1.99 eV, but what it does to this partly filled shell there needn't hold in HSE06.", "The remaining notes are on the crystal's structure and ground state.", "The ground state's moments on plutonium are the spins alone, without the orbital moments that spin–orbit coupling brings. The real moments on plutonium, and their order, may be quite different, or they may vanish.", "The magnetic order is undecided, since the lowest states are too close to rank with confidence.", "The gap depends on the order: in r²SCAN+rVV10 and on the same k-points, another state, with a net moment of 4.0 μB per formula unit, has a gap that is 0.18 eV narrower."]}, "run_times": {"this_property": ["HSE06 single point with band energies (16 atoms, 24 k-points, bands at 9 k-points, spin-polarised): 15 min on 16 vCPUs (Intel Xeon).", "HSE06 single point with band energies (16 atoms, 24 k-points, bands at 9 k-points, spin-polarised): 11 min on 32 vCPUs (Intel Xeon).", "PBEsol+U single point, 2 runs (16 atoms, 9 k-points, spin-polarised): 10 to 13 s each on 4 vCPUs (Intel Xeon).", "PBEsol+U search for the lowest filling of the orbitals (16 atoms, 9 k-points, spin-polarised, light settings): 66 s on 4 vCPUs (Intel Xeon).", "Together these used 10 vCPU-hours."]}}